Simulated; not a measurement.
{"formula": "RbNpSn2Br8", "space_group": "P2/m", "property": "refractive index and optical absorption", "method": {"name": "r²SCAN+rVV10 by independent particles, moved to HSE06's gap, without excitons, local fields, phonons or spin–orbit coupling", "program": "dft", "known_error": "We have no test on magnets, and in our tests on 54 other crystals with direct gaps over 1.2 eV, it missed the refractive index measured below the gap by 3% on average."}, "notes": ["In a magnet one shift for all transitions is crude, and those within an ion's own shell, which colour many such crystals, are missing. With Np, spin–orbit coupling could lower the edge by anything from almost nothing to about 1.2 eV, and no value from this spectrum is corrected for that. If p, d or f levels of Np form a band edge, spin–orbit coupling mixes them, which can brighten a weak or forbidden transition, though not one that parity forbids, and can shrink the spread between polarisations. r²SCAN+rVV10 misplaces the f levels of Np, so the transitions from or to them are unreliable.", "Spin–orbit coupling, which is left out, splits a partly filled f shell, and may change the gap and this spectrum markedly.", "The onsets share the error of HSE06's gap. We have no test on such magnets, and in our tests on four magnetic dioxides of actinides HSE06 missed the measured gap by 0.3 eV on average.", "Coordinates of k are in the reciprocal axes of the conventional cell.", "The remaining notes are on the crystal's structure and ground state.", "A partly filled 5f shell has several states in r²SCAN, and a calculation can end in one that is up to 0.1 eV per atom above the lowest, with another gap and another ranking of the magnetic orders.", "The ground state's moments on neptunium are the spins alone, without the orbital moments that spin–orbit coupling brings. The real moments on neptunium, and their order, may be quite different, or they may vanish.", "r²SCAN puts the filled 5f levels of neptunium too high and the empty ones too low, so the real gap may be much wider than r²SCAN's, as it was by 1.5 to 2 eV in our tests of three dioxides.", "With spin–orbit coupling a gap in r²SCAN+rVV10 is usually too narrow, so it needn't be nearer the real one than the gap without.", "r²SCAN+rVV10 can choose the wrong magnetic order, or give one to a crystal that really has none."], "caution": "The crystal's structure or ground state is in some doubt; see the notes after the results.", "values": {"refractive_index_at_long_wavelengths": 2.0, "electronic_permittivity": 4.0, "refractive_index_at_589_nm": 2.09, "refractive_index_at_589_nm_by_polarisation": {"at 34° from c": 2.05, "along b": 2.08, "at 35° from a": 2.15}, "birefringence_at_long_wavelengths": 0.072, "birefringence_at_589_nm": 0.094, "abbe_number": 13, "onset_of_direct_absorption_at_1_per_μm_eV": 2.93, "onset_above_band_gap_eV": 0.23, "onset_of_direct_absorption_at_10_per_μm_eV": 4.41, "direct_absorption_at_589_nm_per_μm": 0, "efficiency_of_an_ideal_solar_cell_0.5_μm_thick_by_direct_absorption_percent": 5.0}, "structure": {"cell": {"a": 6.897, "b": 9.077, "c": 7.045, "beta": 91.06}, "sites": [["Rb", "1a", 0, 0, 0], ["Np", "1b", 0, 0.5, 0], ["Sn", "2l", 0.5, 0.2467, 0.5], ["Br", "2m", 0.2623, 0, 0.6105], ["Br", "2n", 0.2345, 0.5, 0.6599], ["Br", "4o", 0.265, 0.2794, 0.1456]], "relaxed_in": "r²SCAN+rVV10", "starting_structure": "a calculated one from the Alexandria database"}, "ground_state": {"method": "r²SCAN+rVV10", "program": "dft", "energy_above_hull_meV_per_atom": 97, "magnetic_order": "ferromagnetic", "kind_of_order_is_decided_in_this_method": false}, "notes_on_the_results": {"notes": ["Every transition is moved up by 1.07 eV, which makes the least direct gap 2.84 eV, as in HSE06. The band gap in HSE06 is 2.70 eV, and without phonons nothing is absorbed between the two.", "The transition across r²SCAN+rVV10's least direct gap, at the zone-boundary point k = (0.5, 0, 0), is weak: its Kane energy 2|p|²/m is 0.06 eV, as a mean over polarisations. The first transition at that point whose mean Kane energy is 1 eV or more lies 1.96 eV higher.", "Some polarisation reaches 1 per μm at 2.90 eV, and at 3.12 eV all of them do, a spread of 0.22 eV. The first polarisation lies at 30° from c and the last along b, 90° apart.", "Up to 10 eV, the mean ε₂, smoothed by 0.1 eV, has a peak of 5.4 at 6.6 eV.", "Sunlight (AM1.5G) offers 3.9 mA/cm² above the band gap of 2.70 eV, of which a film 500 nm thick on a mirror, with no reflection at its front, absorbs 2.3 by direct transitions. With only the radiative loss of a perfect absorber with that gap, a film's efficiency would be 5.0%.", "The remaining notes are on the crystal's structure and ground state.", "The magnetic order is undecided, since the lowest states are too close to rank with confidence.", "The gap depends on the order: in r²SCAN+rVV10 and on the same k-points, another state, with opposed spins and no net moment, has a gap that is 0.08 eV wider."]}, "run_times": {"this_property": ["HSE06 single point with band energies (12 atoms, 3×3×3 k-mesh, bands at 8 k-points, spin-polarised): 11 min on 16 vCPUs (Intel Xeon).", "HSE06 single point with band energies (12 atoms, 3×3×3 k-mesh, bands at 8 k-points, spin-polarised): 3.4 min on 32 vCPUs (Intel Xeon).", "PBEsol+U single point, 2 runs (12 atoms, 8 k-points, spin-polarised): 29 to 93 s each on 4 vCPUs (Intel Xeon).", "PBEsol+U search for the lowest filling of the orbitals (12 atoms, 8 k-points, spin-polarised, light settings): 3.4 min on 4 vCPUs (Intel Xeon).", "r²SCAN+rVV10 single point with independent-particle optics, 2 runs (12 atoms, 96 k-points, spin-polarised): 96 s (1 k-point for the optics, 38 empty bands) and 18 min (87 empty bands, k·p interpolation between the k-points) on 16 vCPUs (Intel Xeon).", "Together these used 10 vCPU-hours."]}}